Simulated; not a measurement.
{"formula": "Cu6ZrWS8", "space_group": "F-43m", "property": "refractive index and optical absorption", "method": {"name": "r²SCAN by independent particles, moved to HSE06's gap, without excitons, local fields, phonons or spin–orbit coupling", "program": "dft", "known_error": "In our tests on 54 crystals with direct gaps over 1.2 eV, it missed the refractive index measured below the gap by 3% on average, while Abbe numbers were about a quarter too high, and absorption near the edge was often only half the measured."}, "notes": ["If p, d or f levels of W form a band edge, spin–orbit coupling mixes them, which can brighten a weak or forbidden transition, though not one that parity forbids.", "The onsets share the error of HSE06's gap. In our tests on nine compounds of Cu with an early transition metal, HSE06 was usually too wide, by 0.3 eV on average, and in two such oxides of Ag it was within 0.25.", "Coordinates of k are in the reciprocal axes of the conventional cell.", "The remaining notes are on the crystal's structure and ground state.", "r²SCAN puts Cu's and Ag's filled d levels too high, so such a compound's gap is typically 0.6 to 1.1 eV too narrow, and can close."], "caution": "Some of these results are doubtful; see the notes after them.", "values": {"refractive_index_at_long_wavelengths": 2.57, "electronic_permittivity": 6.59, "refractive_index_at_589_nm": 2.84, "abbe_number": null, "onset_of_direct_absorption_at_1_per_μm_eV": 2.51, "onset_above_band_gap_eV": 0.33, "onset_of_direct_absorption_at_10_per_μm_eV": 2.74, "direct_absorption_at_589_nm_per_μm": 0, "efficiency_of_an_ideal_solar_cell_0.5_μm_thick_by_direct_absorption_percent": 10.6}, "structure": {"cell": {"a": 10.996}, "sites": [["Cu", "24f", 0.2539, 0, 0], ["Zr", "4a", 0, 0, 0], ["W", "4b", 0.5, 0.5, 0.5], ["S", "16e", 0.1258, 0.1258, 0.1258], ["S", "16e", 0.6185, 0.6185, 0.6185]], "relaxed_in": "r²SCAN", "starting_structure": "a calculated one, made by putting other elements into a structure from the Materials Project or the Crystallography Open Database and relaxing it with the learned potential PET-OMat"}, "ground_state": {"method": "r²SCAN", "program": "dft", "energy_above_hull_meV_per_atom": 32, "magnetic_order": "none"}, "notes_on_the_results": {"notes": ["Every transition is moved up by 0.74 eV, which makes the least direct gap 2.38 eV, as in HSE06. The band gap in HSE06 is 2.18 eV, and without phonons nothing is absorbed between the two.", "The transition across r²SCAN's least direct gap, at a point near k = (0.78, 0, 0), is forbidden or nearly so: its Kane energy 2|p|²/m is under 0.01 eV. The first transition at that point whose mean Kane energy is 1 eV or more lies 2.25 eV higher.", "Up to 9 eV, the mean ε₂, smoothed, has peaks of 10 at 4.7 eV, 5.6 at 5.6 eV, 7.1 at 7.2 eV and 6.7 at 8.4 eV.", "The index rises by 0.4388 from 656 to 486 nm, for an Abbe number of 4.2, which doesn't count, since the crystal absorbs at or near those wavelengths.", "Sunlight (AM1.5G) offers 11.0 mA/cm² above the band gap of 2.18 eV, of which a film 500 nm thick on a mirror, with no reflection at its front, absorbs 6.2 by direct transitions. With only the radiative loss of a perfect absorber with that gap, a film's efficiency would be 10.6%.", "Spin–orbit coupling, which is left out, narrows the band gap by 0.05 eV, and may move the onsets by as much."]}, "run_times": {"this_property": ["HSE06 single point with band energies (16 atoms, 4×4×4 k-mesh, bands at 1 k-point): 57 s on 16 vCPUs (AMD EPYC).", "r²SCAN single point with independent-particle optics, 2 runs (16 atoms, 4×4×4 k-mesh): 23 s (1 k-point for the optics, 37 empty bands) and 4.2 min (74 empty bands) on 4 vCPUs (AMD EPYC).", "Together these used 33 vCPU-minutes."]}}